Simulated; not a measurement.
{"formula": "Ca3Bi2", "space_group": "P-3m1", "property": "refractive index and optical absorption", "method": {"name": "r²SCAN+rVV10 by independent particles, moved to HSE06's gap, without excitons, local fields, phonons or spin–orbit coupling", "program": "dft", "known_error": "In our tests on 54 crystals with direct gaps over 1.2 eV, it missed the refractive index measured below the gap by 3% on average, while Abbe numbers were about a quarter too high, and absorption near the edge was often only half the measured."}, "notes": ["If p, d or f levels of Bi form a band edge, spin–orbit coupling mixes them, which can shrink the spread between polarisations.", "The onsets share the error of HSE06's gap. In our tests on 56 compounds of Tl, Pb or Bi, HSE06 without spin–orbit coupling missed the measured gap by 0.5 eV on average, and was usually too wide.", "The remaining notes are on the crystal's structure and ground state.", "Without spin–orbit coupling, the gap in r²SCAN+rVV10 of a compound of Pb, Bi or Po can be far wider than the real one, as it is in PbTe and Bi₂Te₃.", "With spin–orbit coupling a gap in r²SCAN+rVV10 is usually too narrow, so it needn't be nearer the real one than the gap without."], "caution": "Some of these results are doubtful; see the notes after them.", "structure": {"cell": {"a": 5.206, "c": 7.456}, "sites": [["Ca", "1a", 0, 0, 0], ["Ca", "2d", "1/3", "2/3", 0.3376], ["Bi", "2d", "1/3", "2/3", 0.7802]], "relaxed_in": "r²SCAN+rVV10", "starting_structure": "a calculated one from the Open Quantum Materials Database"}, "values": {"refractive_index_at_long_wavelengths": 3.13, "electronic_permittivity": 9.82, "refractive_index_at_589_nm": 4.59, "refractive_index_at_589_nm_by_polarisation": {"across c": 4.54, "along c": 4.7}, "birefringence_at_long_wavelengths": 0.134, "birefringence_at_589_nm": 0.157, "abbe_number": null, "onset_of_direct_absorption_at_1_per_μm_eV": 1.47, "onset_above_band_gap_eV": 0.45, "onset_of_direct_absorption_at_10_per_μm_eV": 2.02, "direct_absorption_at_589_nm_per_μm": 19, "efficiency_of_an_ideal_solar_cell_0.5_μm_thick_by_direct_absorption_percent": 23.6}, "ground_state": {"method": "r²SCAN+rVV10", "program": "dft", "energy_above_hull_meV_per_atom": 27, "magnetic_order": "none"}, "notes_on_the_results": {"notes": ["Every transition is moved down by 0.07 eV, which makes the least direct gap 1.01 eV, as in HSE06. That is also its band gap.", "The transition across r²SCAN+rVV10's least direct gap, at Γ, is allowed: its Kane energy 2|p|²/m is 2.98 eV, as a mean over polarisations (0.00 across c and 8.9 along c).", "Direct absorption that is under 1 per μm, but can still matter in a thick piece, begins at the least direct gap of 1.01 eV.", "Some polarisation reaches 1 per μm at 1.07 eV, and at 1.66 eV all of them do, a spread of 0.59 eV. By axis, it is first reached at 1.66 eV across c and 1.07 eV along c.", "Up to 8 eV, the mean ε₂, smoothed, has peaks of 18 at 2.6 eV and 7.1 at 5.2 eV.", "Light of 589 nm lies above the direct gap, so the index there is the real part of a complex one, which we haven't tested and which can change fast with the wavelength. The mean index doesn't rise from 656 nm to 486, where it is 4.09 and 4.01, so it has no Abbe number.", "Sunlight (AM1.5G) offers 47.4 mA/cm² above the band gap of 1.01 eV, of which a film 500 nm thick on a mirror, with no reflection at its front, absorbs 35.8. With only the radiative loss of a perfect absorber with that gap, a film's efficiency would be 23.6%.", "Spin–orbit coupling, which is left out, narrows the least direct gap by 0.26 eV, and may move the onsets by as much.", "Spin–orbit coupling may invert these bands, which would make this spectrum's edge false.", "The remaining notes are on the crystal's structure and ground state.", "The crystal lies 27 meV per atom above another structure of this formula, one from our own calculations in space group Pnma."]}, "run_times": {"this_property": ["HSE06 single point with band energies (5 atoms, 100 k-points, bands at 2 k-points): 23 s on 16 vCPUs (AMD EPYC).", "r²SCAN+rVV10 single point with independent-particle optics, 2 runs (5 atoms, 108 k-points): 11 s (1 k-point for the optics, 25 empty bands) and 2.6 min (46 empty bands) on 4 vCPUs (AMD EPYC).", "Together these used 17 vCPU-minutes."]}}